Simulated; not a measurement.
{"material": "amorphous Si₀.₈Al₀.₂O₁.₆₃N₀.₁₈ on 4H-SiC", "family": "amorphous insulators on GaN and silicon carbide", "design": {"channel": "4H-SiC", "host": "Si", "guest": "Al", "share": 0.2, "nitrogen": 0.1}, "what": "one cell of amorphous Si₀.₈Al₀.₂O₁.₆₃N₀.₁₈", "formula": "Al8N8O68Si34", "method": "Quenched from the melt with the learned potential PET-MAD, which also gave the vibrations, and relaxed with its cell in r²SCAN (our DFT code). The gap with vibrations is from one snapshot, so its difference from the gap at rest is noisy. A gap is at Γ. It passes over one filled level for every 20 anions, and up to as many empty ones that are spread over fewer than ten atoms. The optical permittivity is from r²SCAN in VASP.", "check_against_measurements": {"summary": "Barriers for holes were compared with 18 photoemission values from three groups, mostly of simple oxides on GaN. A change of insulator within one group's values was 0.63 eV off, against 1.03 eV for predicting no change, but among the metal oxides alone it was hardly better than predicting no change. Barriers for electrons failed the same check (1.6 eV off, no better than no change), and oxynitrides, the interface's own dipole and the other properties are unchecked.", "properties": {"barrier for holes": {"bar": "missed, with an error in a change of 0.63 eV, where 0.5 was allowed and predicting no change gives 1.03", "least_change_taken_as_resolved": "0.65 eV"}}, "failed": {"barrier for electrons": "an error in a change of 1.63 eV, against a bar of 0.50 and 1.60 for predicting no change"}}, "known_limit": "Against 12 measured cases on GaN and SiC, ten of this method's conduction edges were within about 0.8 eV, as often high as low. MgO's was about 3 eV too low, and that of an oxide of Al and Ti 1.5 eV too high. So a change in the barrier for electrons between insulators was no better than predicting none.", "caveats": ["By our own rule, a cell is partly crystallised if its cations' strongest Bragg peak is over half a perfect crystal's. Glassy ones have 0.15 to 0.4 of it, and some lie between.", "The hybrid's gaps of these glasses can miss those of real films by about 2 eV either way. Silica's is 9.9 eV against a measured 8.9 (Afanas'ev and Stesmans, 2000), and MgO's barriers on GaN are 2.3 eV for holes and 0.1 for electrons, against a measured 1.2 and 2.8 (Supardan and colleagues, 2019)."], "quench_ps": 13.8, "partly_crystallised": false, "density_g_cm3": 2.457, "optical_permittivity_zz": 2.375, "gap_ev": {"r2scan": 5.138, "hse06": 6.115, "dielectric_dependent_pbe0": 8.502, "dielectric_dependent_pbe0_with_vibrations": 8.473}, "cations": {"Al": {"anions_around": 4.125, "median_bond_angstrom": 1.808}, "Si": {"anions_around": 4.0, "median_bond_angstrom": 1.627}}, "largest_force_left_ev_angstrom": 0.021, "structure_from_learned_potential": {"lattice_angstrom": [[11.725, 0.0, 0.0], [0.0, 11.725, 0.0], [0.0, 0.0, 11.725]], "sites_fractional": [["O", 0.6029, 0.9652, 0.6044], ["Si", 0.0426, 0.2062, 0.0712], ["Si", 0.0965, 0.8731, 0.4653], ["Al", 0.9021, 0.8754, 0.8479], ["O", 0.167, 0.6625, 0.989], ["O", 0.7362, 0.193, 0.1238], ["O", 0.4126, 0.4446, 0.7549], ["O", 0.4507, 0.0311, 0.4356], ["O", 0.592, 0.691, 0.745], ["Si", 0.8454, 0.7888, 0.4566], ["N", 0.7102, 0.6376, 0.9312], ["Si", 0.8642, 0.3776, 0.4602], ["O", 0.9566, 0.2555, 0.8265], ["N", 0.3271, 0.16, 0.2843], ["Si", 0.6446, 0.2899, 0.0815], ["Si", 0.3156, 0.9111, 0.7875], ["O", 0.5251, 0.029, 0.2258], ["Si", 0.8728, 0.5944, 0.6024], ["N", 0.9455, 0.5588, 0.01], ["Si", 0.44, 0.1399, 0.8194], ["O", 0.1007, 0.566, 0.3868], ["O", 0.8759, 0.4617, 0.5683], ["O", 0.24, 0.4583, 0.8871], ["O", 0.3386, 0.9253, 0.2609], ["O", 0.0898, 0.9743, 0.5544], ["O", 0.4104, 0.6152, 0.6019], ["Si", 0.7333, 0.2039, 0.6024], ["O", 0.079, 0.4713, 0.1932], ["Si", 0.9702, 0.4634, 0.1134], ["N", 0.4302, 0.4117, 0.5278], ["O", 0.3129, 0.5992, 0.3932], ["O", 0.4057, 0.8388, 0.7155], ["Si", 0.2488, 0.7105, 0.8924], ["O", 0.5594, 0.6772, 0.1163], ["O", 0.1181, 0.2207, 0.1823], ["O", 0.9233, 0.7262, 0.8875], ["O", 0.9788, 0.8109, 0.4457], ["O", 0.1162, 0.1788, 0.9564], ["Si", 0.1984, 0.6642, 0.3774], ["Si", 0.0812, 0.2017, 0.8221], ["O", 0.9815, 0.338, 0.0387], ["O", 0.9947, 0.9257, 0.9539], ["Si", 0.1668, 0.4332, 0.7702], ["Si", 0.0937, 0.4384, 0.3287], ["Si", 0.0208, 0.9587, 0.0829], ["O", 0.8643, 0.4511, 0.1948], ["Al", 0.6493, 0.9676, 0.8936], ["Al", 0.4872, 0.2757, 0.5787], ["Si", 0.082, 0.9677, 0.6914], ["O", 0.6587, 0.3068, 0.9443], ["O", 0.3709, 0.635, 0.8574], ["O", 0.757, 0.4141, 0.3781], ["O", 0.1624, 0.2966, 0.7593], ["Al", 0.439, 0.5527, 0.4478], ["O", 0.9701, 0.8984, 0.722], ["O", 0.5271, 0.6198, 0.3535], ["Si", 0.742, 0.4674, 0.2516], ["Al", 0.4526, 0.7027, 0.7192], ["O", 0.2056, 0.3584, 0.3278], ["O", 0.706, 0.2793, 0.7172], ["O", 0.7509, 0.9102, 0.7828], ["O", 0.1573, 0.6879, 0.7848], ["Al", 0.9456, 0.3884, 0.8887], ["Si", 0.2463, 0.2589, 0.2331], ["O", 0.7873, 0.0811, 0.6406], ["Si", 0.8276, 0.8393, 0.194], ["Si", 0.8431, 0.6603, 0.9869], ["N", 0.7841, 0.7557, 0.0858], ["O", 0.9841, 0.3765, 0.389], ["O", 0.6232, 0.475, 0.7858], ["O", 0.7647, 0.0216, 0.9729], ["O", 0.2937, 0.8385, 0.906], ["O", 0.8307, 0.2578, 0.5192], ["Si", 0.402, 0.0465, 0.3001], ["O", 0.1747, 0.7488, 0.4995], ["Si", 0.5757, 0.048, 0.493], ["Si", 0.6822, 0.6014, 0.7924], ["N", 0.9497, 0.0932, 0.0994], ["O", 0.667, 0.0017, 0.3951], ["O", 0.392, 0.2241, 0.9205], ["O", 0.4387, 0.4347, 0.9834], ["O", 0.9563, 0.8754, 0.1742], ["Si", 0.2079, 0.8885, 0.2451], ["O", 0.5967, 0.8482, 0.966], ["Si", 0.3597, 0.4831, 0.6324], ["Al", 0.1413, 0.6467, 0.6357], ["O", 0.8069, 0.8064, 0.325], ["Si", 0.373, 0.4898, 0.878], ["N", 0.6059, 0.1858, 0.5308], ["Si", 0.6995, 0.3658, 0.8251], ["O", 0.0877, 0.091, 0.7461], ["O", 0.1965, 0.8998, 0.7209], ["O", 0.7942, 0.8687, 0.5551], ["O", 0.1387, 0.9376, 0.3539], ["Si", 0.5954, 0.6781, 0.2524], ["O", 0.7513, 0.9691, 0.1878], ["O", 0.1934, 0.7494, 0.2681], ["Si", 0.6463, 0.7345, 0.0226], ["O", 0.818, 0.6596, 0.4922], ["O", 0.0438, 0.4854, 0.8192], ["O", 0.3422, 0.0415, 0.8107], ["O", 0.5149, 0.2524, 0.1012], ["Si", 0.8035, 0.079, 0.0891], ["O", 0.6583, 0.3991, 0.1657], ["O", 0.9972, 0.6419, 0.628], ["Al", 0.0481, 0.6258, 0.9003], ["O", 0.5575, 0.0736, 0.8501], ["O", 0.7941, 0.6135, 0.7129], ["Si", 0.7357, 0.9529, 0.6462], ["O", 0.6029, 0.8177, 0.2712], ["O", 0.8141, 0.4301, 0.8567], ["O", 0.1516, 0.9413, 0.1279], ["Si", 0.628, 0.9536, 0.2727], ["O", 0.7123, 0.6013, 0.2543], ["O", 0.4413, 0.2122, 0.7025], ["Si", 0.407, 0.3036, 0.0321], ["O", 0.301, 0.3193, 0.1167], ["N", 0.2156, 0.5043, 0.6524]]}, "structure_after_r2scan": {"lattice_angstrom": [[12.16, 0.28, 0.044], [0.28, 11.64, 0.166], [0.044, 0.166, 11.33]], "sites_fractional": [["O", 0.6061, 0.9616, 0.6058], ["Si", 0.0395, 0.1999, 0.0599], ["Si", 0.1092, 0.8642, 0.4711], ["Al", 0.9061, 0.8795, 0.8408], ["O", 0.1597, 0.6504, 0.9906], ["O", 0.7385, 0.1997, 0.1318], ["O", 0.4158, 0.4373, 0.7547], ["O", 0.458, 0.0241, 0.4342], ["O", 0.5733, 0.7056, 0.743], ["Si", 0.8609, 0.7946, 0.4587], ["N", 0.7113, 0.6526, 0.9226], ["Si", 0.8644, 0.3775, 0.4721], ["O", 0.9541, 0.2754, 0.8031], ["N", 0.3196, 0.1434, 0.2827], ["Si", 0.6435, 0.2977, 0.0908], ["Si", 0.3086, 0.9123, 0.8176], ["O", 0.5215, 0.0199, 0.2167], ["Si", 0.8777, 0.5942, 0.607], ["N", 0.9383, 0.5539, 0.0016], ["Si", 0.4475, 0.1353, 0.8252], ["O", 0.1061, 0.5557, 0.3814], ["O", 0.8774, 0.4583, 0.5841], ["O", 0.2451, 0.4418, 0.8898], ["O", 0.3404, 0.9129, 0.2582], ["O", 0.1452, 0.9361, 0.5786], ["O", 0.4056, 0.6147, 0.5967], ["Si", 0.725, 0.2055, 0.6033], ["O", 0.0624, 0.4617, 0.1917], ["Si", 0.9589, 0.454, 0.1095], ["N", 0.4293, 0.4105, 0.5225], ["O", 0.3148, 0.5867, 0.3764], ["O", 0.3608, 0.8319, 0.7155], ["Si", 0.2423, 0.7039, 0.8965], ["O", 0.5671, 0.6888, 0.1151], ["O", 0.1242, 0.2128, 0.1634], ["O", 0.9239, 0.7281, 0.8793], ["O", 0.9836, 0.8373, 0.4608], ["O", 0.0975, 0.1645, 0.9353], ["Si", 0.1997, 0.6502, 0.3669], ["Si", 0.0687, 0.2058, 0.7976], ["O", 0.9773, 0.3331, 0.0297], ["O", 0.9911, 0.9257, 0.9505], ["Si", 0.1716, 0.4264, 0.7717], ["Si", 0.0868, 0.428, 0.3301], ["Si", 0.02, 0.9572, 0.0816], ["O", 0.8529, 0.4368, 0.1871], ["Al", 0.6627, 0.9827, 0.8954], ["Al", 0.4825, 0.2724, 0.5794], ["Si", 0.0881, 0.974, 0.701], ["O", 0.658, 0.323, 0.9502], ["O", 0.3597, 0.6256, 0.8553], ["O", 0.7609, 0.4225, 0.3898], ["O", 0.1628, 0.2921, 0.7511], ["Al", 0.4384, 0.5517, 0.4407], ["O", 0.9779, 0.9061, 0.7144], ["O", 0.528, 0.6254, 0.3545], ["Si", 0.7407, 0.468, 0.2562], ["Al", 0.4368, 0.7051, 0.7152], ["O", 0.192, 0.3399, 0.3275], ["O", 0.6961, 0.2865, 0.717], ["O", 0.758, 0.9086, 0.787], ["O", 0.1561, 0.6986, 0.7815], ["Al", 0.9413, 0.4011, 0.8782], ["Si", 0.2409, 0.2464, 0.2287], ["O", 0.7784, 0.0794, 0.6425], ["Si", 0.8325, 0.8413, 0.1896], ["Si", 0.8411, 0.6635, 0.9774], ["N", 0.7881, 0.7585, 0.0826], ["O", 0.9806, 0.3752, 0.3982], ["O", 0.6221, 0.4905, 0.7804], ["O", 0.7734, 0.0409, 0.9662], ["O", 0.2957, 0.8217, 0.9311], ["O", 0.8256, 0.2561, 0.5248], ["Si", 0.4026, 0.0329, 0.2965], ["O", 0.1704, 0.7281, 0.4942], ["Si", 0.5766, 0.0491, 0.4912], ["Si", 0.6729, 0.618, 0.7833], ["N", 0.9493, 0.0939, 0.1023], ["O", 0.6678, 0.0111, 0.3886], ["O", 0.4017, 0.2221, 0.9277], ["O", 0.4372, 0.4333, 0.9911], ["O", 0.9578, 0.8707, 0.1724], ["Si", 0.2123, 0.8857, 0.2417], ["O", 0.6064, 0.8698, 0.9741], ["Si", 0.3599, 0.4817, 0.63], ["Al", 0.1373, 0.6407, 0.6363], ["O", 0.8179, 0.8128, 0.3263], ["Si", 0.3697, 0.4813, 0.8794], ["N", 0.6027, 0.1869, 0.5303], ["Si", 0.6975, 0.3777, 0.8234], ["O", 0.0621, 0.11, 0.7009], ["O", 0.1818, 0.9505, 0.7974], ["O", 0.7941, 0.8624, 0.5589], ["O", 0.1467, 0.9337, 0.3563], ["Si", 0.6009, 0.6832, 0.255], ["O", 0.7531, 0.9721, 0.182], ["O", 0.1929, 0.7457, 0.2597], ["Si", 0.6528, 0.7473, 0.0219], ["O", 0.8506, 0.6591, 0.4815], ["O", 0.0531, 0.4854, 0.8216], ["O", 0.3746, 0.0227, 0.8421], ["O", 0.5214, 0.2542, 0.113], ["Si", 0.808, 0.0874, 0.0896], ["O", 0.6508, 0.4039, 0.1804], ["O", 0.9968, 0.633, 0.6445], ["Al", 0.0463, 0.6258, 0.8985], ["O", 0.5735, 0.0899, 0.8443], ["O", 0.7802, 0.6304, 0.698], ["Si", 0.7347, 0.9507, 0.6467], ["O", 0.6174, 0.8196, 0.2783], ["O", 0.8092, 0.4372, 0.8494], ["O", 0.1481, 0.9414, 0.1245], ["Si", 0.6312, 0.9565, 0.2676], ["O", 0.7155, 0.6044, 0.257], ["O", 0.4278, 0.2001, 0.6987], ["Si", 0.4126, 0.3005, 0.0416], ["O", 0.3047, 0.317, 0.1219], ["N", 0.2202, 0.5028, 0.6532]]}, "run_times": ["r²SCAN and HSE06 on the channel's crystal in our DFT code (8 atoms): 8 s on 16 vCPUs (Intel Xeon).", "melt, quench and vibrations of the glass with PET-MAD, 6 runs (118 atoms): 1,769 to 3,896 s each on 4 vCPUs (AMD EPYC).", "r²SCAN relaxation of the glass in our DFT code, 6 runs (118 atoms): 90 to 330 s each on 16 vCPUs (AMD EPYC, Intel Xeon).", "levels of the glass in our DFT code, once with HSE06 and twice with dielectric-dependent PBE0, 6 runs (118 atoms): 316 to 517 s each on 16 vCPUs (AMD EPYC, Intel Xeon).", "melt and quench of the insulator on the channel with PET-MAD, 10 runs (292 atoms): 755 to 5,074 s each on 16 vCPUs (AMD EPYC, Intel Xeon).", "r²SCAN relaxation of the stack in our DFT code, 10 runs (388 atoms): 154 to 394 s each on 16 vCPUs (AMD EPYC, Intel Xeon)."]}